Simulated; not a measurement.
{"title": "A matched pair for the selective deposition of HfO₂: HfCl₄, with SiMe₂(NMe₂)₂ as the inhibitor, on Cu(111) and on Al₂O₃", "precursor": "HfCl₄ [hafnium tetrachloride]", "inhibitor": "SiMe₂(NMe₂)₂ [bis(dimethylamino)dimethylsilane]", "co-reactant": "H₂O [water]", "series": ["Selective deposition: HfCl₄ [hafnium tetrachloride], after each inhibitor, on two surfaces. The first is bare Cu(111), and the second is amorphous Al₂O₃ with 7.2 OH per nm²", "Selective deposition: HfCl₄ [hafnium tetrachloride], after SiMe₂(NMe₂)₂ [bis(dimethylamino)dimethylsilane], on two surfaces. The first is bare Cu(111), and the second is each member in turn"], "method": "Plane-wave PAW DFT, on periodic slabs. Learned potentials quenched any glass and proposed the poses and paths, and r²SCAN+rVV10 refined the lowest, so it gives the structures, bond lengths and charges. The other functionals' energies are single points on those structures, with hybrids only where the slab has a gap. A lower pose or path may exist, and only a few sorts of first reaction were searched. On a layer those were up to three sorts at what is left of the surface, and one attack on the inhibitor.", "known_errors": "Such calculations failed our test of whether they predict a measured selectivity. A kinetic rule, which we fixed beforehand, turned their energies into a call of growth on one surface, on the other, or with no selectivity. It was right for 22 of 50 published cases (44%), where always saying “no selectivity” is right for 25. Of the 25 selective cases it got 6 and had 3 backwards, and it called 9 of the other 25 selective. Where all the functionals agreed it was right for 19 of 38. On 24 further cases it got 11, as does that same guess. This tests the slabs, the energies and that rule together, and says nothing of any one energy's accuracy. The simpler comparisons of rates that are given here weren't tested themselves, and neither they nor the methods' agreement should be read as a forecast of whether or where a film grows. Each surface is one small, ideal patch, which is taken to stay as it is. A rate is that of the most reactive site that was found, however scarce, so a face with few such sites can seem as reactive as one with many. Steps, grain boundaries, dirt, later reactions, the precursor's decomposition in the gas and the growth of nuclei are left out, so a ratio of first steps' rates isn't a film's selectivity. This method's transition states missed our check against measurements: r²SCAN+rVV10 put 18 of 19, mostly of small molecules on silicon and metals, lower against the gas than experiments do, and was off by 0.38 eV on average (76% of their mean size, or 3.7 decades in a rate at 250 °C), and rev-vdW-DF2 by 0.30 eV (59%). A second check judged r²SCAN+rVV10's mean errors by pass marks that we fixed beforehand. Its measurements are mostly of small molecules, and its desorptions mostly of weakly bound ones, near 200 K. The 55 free-energy barriers to desorption from metals were 22% off, mostly too high, which passes, but is no better than guessing one value for all (rev-vdW-DF2 was 30% off, mostly too low, and misses). Without Au and Ag r²SCAN+rVV10's error is 32%, which would miss. The 31 on bare oxides and graphite were 18% off, which passes (rev-vdW-DF2 was 29% off, and misses). The 20 prefactors of desorption were 1.5 decades off, mostly too high, which only just passes, but is no better than guessing one value for all. The 16 free-energy barriers to a first reaction on metals were 26% off, mostly too low, which misses (rev-vdW-DF2 was 26% off, mostly too low, and misses). The 14 free-energy barriers to a layer's decomposition on metals were 51% off, mostly too high, which misses, and is no better than guessing one value for all (rev-vdW-DF2 was 50% off, and misses). The worst was four times too high, in a perfect layer that left its fragments no free site, and 3 more layers gave no value. The 10 chances that a precursor reacts at a collision were 4.2 decades off, too high in 8, which misses, and is no better than guessing one value for all (rev-vdW-DF2 was 4.0 decades off, too high in 8, and misses). About half of those references are our estimates from the dose that saturates a face, whereas the calculation is for its best site. The 12 chances that H₂ or CH₄ reacts at a collision with a metal were 1.6 decades off, too high in 12, which passes (rev-vdW-DF2 was 1.0 decades off, too high in 10, and passes). The 43 full layers' densities were 27% off, which misses. On metals the outcome was right for 42 of 43 molecules that react on heating, and 18 of 27 that leave whole, which misses. Another 5 of its slowest cases hadn't ended. No rate was checked for a precursor of Mo, Ru or Hf, on a native oxide, or for any precursor on a layer. The Al₂O₃ slab isn't in its lowest form. The values here count from the slab as it was prepared, unless they say otherwise.", "definitions": "Energies are electronic ones, in eV, with no zero-point term. A binding energy, a top and a reaction energy count from the surface and the molecule apart, and are negative where they lie lower. A reaction's top is its highest saddle, or what stands in for one, and its products may lie higher still. Its barrier is that top above the whole molecule's bound state, as it's given. No barrier was searched between that state and the gas or a path's start, so the desorption barrier is taken as the binding's size. A reaction's values are those of the site where its path was followed, and its product may lie lower at another. A table of the fastest reaction's rates takes each method's own fastest at each temperature. But on a layer each reaction's way in from the gas was followed too, and gives the top where it's the harder step. A layer's loss counts from the intact layer, with any co-reactant apart. It's that of one of the better-held molecules, so a weaker one may go sooner, and the last ones later. A method that has no value for it is given r²SCAN+rVV10's in the fates. Those and the uptakes are a freshly dosed layer's, before any co-reactant. A star marks what is bound to the surface, and ·H a molecule or ligand that has taken up a hydrogen.", "rates": {"about": "Rates are by transition-state theory, from each named method's energies on r²SCAN+rVV10's structures, with a value for each temperature. The spread is the range of the methods' logarithms. rev-vdW-DF2 and optB88-vdW are close kin, so their agreement shows little. Gases are ideal, with their translation, rigid rotation, symmetry number and spin. Calculated vibrations are r²SCAN+rVV10's harmonic ones, of the whole molecule and of the surface's light atoms that it engages. A small imaginary one counts as real, and any under 50 cm⁻¹ is raised to that. Vibrations from the clean face are r²SCAN+rVV10's harmonic ones for the same sort of state without the inhibitor, so they leave out any entropy that crowding takes. Estimated vibrations come from a rule of ours, which turns a gas's rigid motions into soft vibrations and is fitted to calculated ones, so their prefactors are only typical ones. On 919 calculated states, most of them outside that fit, it misses the free energy's thermal part by 12% on average (about 13-fold in a rate at 280 °C), and by far more with bulky ligands, so it's shifted to match a like calculated state where there is one. Every site is taken to cover 0.2 nm², to match the calculated one, to ignore its neighbours and to trap each molecule that strikes it while it's empty. Desorption follows from that by detailed balance. “At once” marks a constant over kT/h, about 10¹³ s⁻¹, where this theory fails and no spread is given. A reaction's rate is how fast an unreacted site is converted for good, if that were its only reaction. A product can fall back until its by-product leaves, or until a further step uses it up, which is assumed to take a second. Only the time that a site spends unreacted is counted, so a rate can exceed that step's. A layer's group that leaves as a molecule counts as lost only once it's in the gas. An H atom that splits off an arriving molecule on a metal is assumed not to return. The rate includes the wait for a molecule, so it can't exceed the collisions, and methods that all reach that limit may still differ on the barrier. Tunnelling, other conformers and a weakly bound molecule's free gliding are left out, so the spread isn't the whole error. These are single steps on an ideal face, and not rates of growth.", "celsius": [150, 250, 350], "pressures_Pa": {"precursor": 10, "inhibitor": 100, "co-reactant": 100}}, "surfaces": {"Cu(111)": {"is": "bare Cu(111)", "work_function_eV": {"r²SCAN+rVV10": 4.93}}, "Al₂O₃": {"is": "amorphous Al₂O₃ with 7.2 OH per nm²", "note": "This is one patch of 1.1 nm² of one glass, whose sites differ from each other and from other patches'.", "slab's_band_edges_from_the_vacuum_eV": {"r²SCAN+rVV10": {"highest_filled": -6.72, "lowest_empty": -2.14}, "HSE06-D3(BJ)": {"highest_filled": -7.6, "lowest_empty": -1.92}}}}, "precursor_on_the_clean_surfaces": {"Cu(111)": {"cell": "0.88 nm², 64 atoms before the gas, 4×4 k-points and 510 eV", "whole_molecule": {"held_by": "4 bonds between its Hf and the face's Cu and 3 bonds between its Cl and the face's Cu", "shortest_distances_Å": {"its Hf to the face's Cu": 2.51, "its Cl to the face's Cu": 2.43}, "its_most_stretched_bond": "Hf–Cl, by 8%", "bader_charge_of_the_bound_molecule_e": -0.3, "binding_energy_eV": {"r²SCAN+rVV10": -1.24, "rev-vdW-DF2": -0.72, "optB88-vdW": -0.78, "spread": "0.52 eV (42%)"}, "vibrations": "calculated", "desorption": {"log10_prefactor_per_second_at_250_C": 16.5, "log10_rate_constant_per_second": {"r²SCAN+rVV10": [3.0, 5.6, 7.4], "rev-vdW-DF2": [9.2, 10.6, 11.6], "optB88-vdW": [8.5, 10.1, 11.1], "spread": [6.2, 5.0, 4.2]}}}, "fastest_reaction_by_r²SCAN+rVV10_at_250_C": {"equation": "HfCl₄ → HfCl₃* + Cl*", "doubts": ["Some of these results are doubtful; see the notes after them."], "sort": "scission of its Hf–Cl bond", "lengths_at_its_top_Å": {"Hf–Cl, parting": 2.95}, "bader_charge_of_the_gas's_atoms_at_its_end_e": -0.21, "reaction_energy_eV": {"r²SCAN+rVV10": -1.19, "rev-vdW-DF2": -0.71, "optB88-vdW": -0.77, "spread": "0.48 eV (40%)"}, "vibrations": "calculated", "log10_prefactor_per_second_at_250_C": 12.8, "notes_on_the_results": {"doubts": ["By r²SCAN+rVV10 at 250 °C its product mostly falls back, so its rate rests on the assumed further step, and would be higher if that is quicker, as when its parts move apart on the metal or one of them desorbs."]}}}, "Al₂O₃": {"doubts": ["Some of these results are doubtful; see the notes after them."], "whole_molecule": {"held_by": "3 bonds between its Hf and the face's O, 1 bond between its Cl and the face's Al and 2 hydrogen bonds between its Cl and the face's H", "shortest_distances_Å": {"its Hf to the face's O": 2.19, "its Cl to the face's Al": 2.37, "its Cl to the face's H": 2.22}, "its_most_stretched_bond": "Hf–Cl, by 13%", "bader_charge_of_the_bound_molecule_e": -0.18, "binding_energy_eV": {"r²SCAN+rVV10": -2.61, "rev-vdW-DF2": -2.15, "optB88-vdW": -2.37, "HSE06-D3(BJ)": -2.77, "ωB97M-V": -2.84, "spread": "0.69 eV (26%)"}, "vibrations": "calculated", "desorption": {"log10_prefactor_per_second_at_250_C": 18.3, "log10_rate_constant_per_second": {"r²SCAN+rVV10": [-11.1, -5.4, -1.6], "rev-vdW-DF2": [-5.6, -1.0, 2.0], "optB88-vdW": [-8.2, -3.1, 0.3], "HSE06-D3(BJ)": [-12.9, -6.9, -2.9], "ωB97M-V": [-13.8, -7.7, -3.5], "spread": [8.2, 6.7, 5.5]}}}, "fastest_reaction_by_r²SCAN+rVV10_at_250_C": {"equation": "O–H* + HfCl₄ → O–HfCl₃* + HCl", "doubts": ["Some of these results are doubtful; see the notes after them."], "sort": "exchange of its Cl with the face's O–H", "lengths_at_its_top_Å": {"O–H, parting": 3.24, "H–Cl, forming": 1.29, "Hf–O, forming": 2.02}, "reaction_energy_with_the_by_product_in_the_gas_eV": {"r²SCAN+rVV10": -1.43, "rev-vdW-DF2": -1.12, "optB88-vdW": -1.25, "HSE06-D3(BJ)": -1.62, "ωB97M-V": -1.66, "spread": "0.54 eV (38%)"}, "desorption_barrier_of_the_by_product_eV": {"r²SCAN+rVV10": 0.29, "rev-vdW-DF2": 0.22, "optB88-vdW": 0.28, "HSE06-D3(BJ)": 0.29, "ωB97M-V": 0.26, "spread": "0.07 eV (24%)"}, "vibrations": "calculated", "log10_prefactor_per_second_at_250_C": 14.3, "notes_on_the_results": {"doubts": ["Its saddle is very loose, or another motion's."]}}, "other_reactions": [{"equation": "HfCl₄ → HfCl₃* + Cl*", "doubts": ["Some of these results are doubtful; see the notes after them."], "r²SCAN+rVV10": {"reaction_energy_eV": -2.44}, "notes_on_the_results": {"doubts": ["At 250 °C its product mostly falls back.", "Its product is only a shoulder just past the saddle, and no settled form of it was found."]}}], "notes_on_the_results": {"doubts": ["One of the face's protons moved to, or well towards, another atom under the bound molecule. The binding includes that, and no barrier to it was searched for."]}}}, "inhibitor_on_the_clean_surfaces": {"Cu(111)": {"cell": "0.88 nm², 64 atoms before the gas, 4×4 k-points and 510 eV", "whole_molecule": {"held_by": "no bond or hydrogen bond, going by distances", "shortest_distances_Å": {"its N to the face's Cu": 2.35}, "its_most_stretched_bond": "Si–N, by 3%", "bader_charge_of_the_bound_molecule_e": 0.01, "binding_energy_eV": {"r²SCAN+rVV10": -1.16, "rev-vdW-DF2": -0.77, "optB88-vdW": -0.94, "spread": "0.39 eV (34%)"}, "vibrations": "calculated", "desorption": {"log10_prefactor_per_second_at_250_C": 19.7, "log10_rate_constant_per_second": {"r²SCAN+rVV10": [6.9, 9.4, 11.0], "rev-vdW-DF2": [11.5, "at once", "at once"], "optB88-vdW": [9.5, 11.5, 12.8], "spread": [4.6, null, null]}}}, "fastest_reaction_by_r²SCAN+rVV10_at_250_C": {"equation": "SiMe₂(NMe₂)₂ → C₆H₁₇N₂Si* + H*, by C–H scission", "doubts": ["Some of these results are doubtful; see the notes after them."], "sort": "scission of one of its C–H bonds", "lengths_at_its_top_Å": {"C–H, parting": 1.96}, "bader_charge_of_the_gas's_atoms_at_its_end_e": -0.38, "reaction_energy_eV": {"r²SCAN+rVV10": -0.47, "rev-vdW-DF2": -0.07, "optB88-vdW": -0.18, "spread": "0.40 eV (85%)"}, "vibrations": "calculated", "log10_prefactor_per_second_at_250_C": 14.9, "notes_on_the_results": {"doubts": ["By r²SCAN+rVV10 at 250 °C its H could return within a second, so its rate holds only if that H is carried off.", "Its reaction energy is that of a lower form of the product, to which no way was calculated."]}}, "other_reactions": [{"equation": "SiMe₂(NMe₂)₂ → SiMe₂(NMe₂)* + NMe₂*", "doubts": ["Some of these results are doubtful; see the notes after them."], "r²SCAN+rVV10": {"reaction_energy_eV": -0.65}, "notes_on_the_results": {"doubts": ["At 250 °C its product mostly falls back.", "Another proposed path, which might be lower, came to nothing in DFT.", "On its path the molecule comes near its periodic image, so the values include that contact.", "Its reaction energy is that of a lower form of the product, to which no way was calculated."]}}]}, "Al₂O₃": {"whole_molecule": {"held_by": "1 bond between its N and the face's Al and 1 hydrogen bond between its N and the face's H", "shortest_distances_Å": {"its N to the face's Al": 2.14, "its N to the face's H": 1.72}, "its_most_stretched_bond": "Si–N, by 6%", "bader_charge_of_the_bound_molecule_e": 0.06, "binding_energy_eV": {"r²SCAN+rVV10": -1.41, "rev-vdW-DF2": -1.26, "optB88-vdW": -1.57, "HSE06-D3(BJ)": -1.4, "ωB97M-V": -1.52, "spread": "0.31 eV (22%)"}, "vibrations": "calculated", "desorption": {"log10_prefactor_per_second_at_250_C": 21.1, "log10_rate_constant_per_second": {"r²SCAN+rVV10": [6.0, 8.9, 10.8], "rev-vdW-DF2": [7.7, 10.3, 12.0], "optB88-vdW": [4.1, 7.4, 9.6], "HSE06-D3(BJ)": [6.1, 9.0, 10.9], "ωB97M-V": [4.6, 7.8, 9.9], "spread": [3.6, 2.9, 2.4]}}}, "fastest_reaction_by_r²SCAN+rVV10_at_250_C": {"equation": "O–H* + SiMe₂(NMe₂)₂ → O–SiMe₂(NMe₂)* + HNMe₂", "sort": "exchange of its NMe₂ with the face's O–H", "lengths_at_its_top_Å": {"O–H, parting": 1.28, "H–N, forming": 1.19, "Si–O, forming": 2.71}, "desorption_barrier_of_the_by_product_eV": {"r²SCAN+rVV10": 0.49, "rev-vdW-DF2": 0.39, "optB88-vdW": 0.53, "HSE06-D3(BJ)": 0.47, "ωB97M-V": 0.49, "spread": "0.14 eV (29%)"}, "vibrations": "calculated", "log10_prefactor_per_second_at_250_C": 11.7}, "other_reactions": [{"equation": "SiMe₂(NMe₂)₂ → SiMe₂(NMe₂)* + NMe₂*, with one of the face's OH pulled off it and onto the Si in the product's settled form, so that the unit has no bond to the face", "doubts": ["Some of these results are doubtful; see the notes after them."], "r²SCAN+rVV10": {"reaction_energy_eV": -1.44}, "notes_on_the_results": {"doubts": ["One of its bonds parts where no saddle was located, so its saddle is that of another stage.", "Its product is a neutral SiC₄H₁₃NO with no bond to the face, which could desorb. That wasn't calculated, so its rate isn't that of anything's staying, and leaves out any escape before that product falls back.", "Its reaction energy is that of a lower form of the product, to which no way was calculated."]}}]}}, "inhibitor_layers": {"Cu(111)": {"form": "a layer of SiC₆H₁₇N₂ from SiMe₂(NMe₂)₂, held by C–Cu bonds (SiMe₂(NMe₂)₂ → SiC₆H₁₇N₂* + ½ H₂)", "molecules_in_the_cell": 3, "molecules_per_nm2": 2.0, "height_Å": 6.1, "bonds_to_the_face": {"C–Cu": {"for_each_molecule": 1.7, "mean_Å": 2.16}, "N–Cu": {"for_each_molecule": 0.7, "mean_Å": 2.19}}, "share_of_the_face_hidden_from_above": 0.95, "widest_opening_from_above_Å": 1.1, "widest_opening_with_one_missing_Å": 5.5, "energy_of_adding_the_first_eV": {"r²SCAN+rVV10": -0.42, "rev-vdW-DF2": 0.03, "optB88-vdW": -0.05, "spread": "0.45 eV (107%)"}, "notes_on_the_results": {"doubts": ["By r²SCAN+rVV10 this form wouldn't be taken up in 100 s at 100 Pa and then stay for a second, between 100 and 300 °C, so the layer may not form.", "At 200 °C, with the inhibitor at 100 Pa and what it gives off at 0.1 Pa, this layer's free energy is about 1.4 eV a cell above that of the clean face, by r²SCAN+rVV10 and a lone molecule's thermal terms. So it would fill only with more of the inhibitor, or less of that gas."]}}, "Al₂O₃": {"form": "a layer of SiC₄H₁₂N from SiMe₂(NMe₂)₂, held by Si–O bonds, in place of some of the face's H (SiMe₂(NMe₂)₂ + H* → SiC₄H₁₂N* + C₂H₇N)", "molecules_in_the_cell": 2, "molecules_per_nm2": 1.8, "height_Å": 3.6, "bonds_to_the_face": {"Si–O": {"for_each_molecule": 1.0, "mean_Å": 1.65}}, "hydrogen_bonds": {"the face's O–H to its N": {"for_each_molecule": 1.0, "mean_Å": 2.12}}, "share_of_the_face_hidden_from_above": 0.73, "widest_opening_from_above_Å": 3.0, "widest_opening_with_one_missing_Å": 7.0, "face's_protons_left_in_the_cell": {"O–H": 6}, "energy_of_adding_the_first_eV": {"r²SCAN+rVV10": -1.49, "rev-vdW-DF2": -1.36, "optB88-vdW": -1.55, "HSE06-D3(BJ)": -1.55, "ωB97M-V": -1.46, "spread": "0.19 eV (13%)"}, "loss_by_heat": {"equation": "C₄H₁₂NOSi* + H* → C₄H₁₃NOSi", "doubts": ["Some of these results are doubtful; see the notes after them."], "note": "In r²SCAN+rVV10 its top is crossed far faster than this, and the rate is set by the escape of what leaves.", "reaction_energy_with_the_by_product_adsorbed_eV": {"r²SCAN+rVV10": 0.38, "rev-vdW-DF2": 0.32, "optB88-vdW": 0.3, "HSE06-D3(BJ)": 0.41, "ωB97M-V": 0.39, "spread": "0.11 eV (29%)"}, "reaction_energy_with_the_by_product_in_the_gas_eV": {"r²SCAN+rVV10": 1.76, "rev-vdW-DF2": 1.56, "optB88-vdW": 1.81, "HSE06-D3(BJ)": 1.86, "ωB97M-V": 1.78, "spread": "0.30 eV (17%)"}, "vibrations": "calculated", "log10_rate_per_molecule_per_second": {"r²SCAN+rVV10": [-0.3, 3.5, 6.0], "rev-vdW-DF2": [2.1, 5.4, 7.7], "optB88-vdW": [-0.9, 3.0, 5.6], "HSE06-D3(BJ)": [-1.5, 2.5, 5.2], "ωB97M-V": [-0.5, 3.3, 5.9], "spread": [3.6, 2.9, 2.5]}, "notes_on_the_results": {"doubts": ["The layer is crowded, in that its weakest molecule gains 0.3 eV less than a lone one in r²SCAN+rVV10. Any one molecule's loss can relieve that, so a fast loss may only thin the layer."]}}, "loss_by_H₂O": {"equation": "C₄H₁₂NOSi* + H₂O → C₄H₁₃NOSi + OH*", "doubts": ["Some of these results are doubtful; see the notes after them."], "reaction_energy_with_the_by_product_in_the_gas_eV": {"r²SCAN+rVV10": 0.99, "rev-vdW-DF2": 0.95, "optB88-vdW": 1.17, "HSE06-D3(BJ)": 1.11, "ωB97M-V": 1.06, "spread": "0.22 eV (22%)"}, "vibrations": "calculated", "log10_rate_per_molecule_per_second": {"r²SCAN+rVV10": [-3.0, -1.5, -1.0], "rev-vdW-DF2": [-4.1, -2.9, -2.1], "optB88-vdW": [-5.1, -2.8, -1.9], "HSE06-D3(BJ)": [-4.5, -3.1, -2.3], "ωB97M-V": [-3.9, -2.5, -1.8], "spread": [2.1, 1.6, 1.3]}, "notes_on_the_results": {"doubts": ["The layer is crowded, in that its weakest molecule gains 0.3 eV less than a lone one in r²SCAN+rVV10. Any one molecule's loss can relieve that, so a fast loss may only thin the layer."]}}}}, "precursor_on_a_full_layer": {"Cu(111)": "It wasn't calculated, since this layer isn't shown to stay at any of these temperatures, by any of the methods.", "Al₂O₃": {"note": "These take the layer as given, though r²SCAN+rVV10 doesn't show it to stay at 250 or 350 °C.", "doubts": ["Some of these results are doubtful; see the notes after them."], "not_searched": ["The clean face's reaction HfCl₄ → HfCl₃* + Cl* wasn't searched here."], "whole_molecule": {"held_by": "bonding of its Hf to the face's O, bonding of its Cl to the face's Al and hydrogen bonding of its Cl to the face's H", "shortest_distances_Å": {"its Cl to the face's Al": 2.84, "its Hf to the face's O": 2.11}, "height_of_its_Hf_above_the_undisturbed_layer's_highest_heavy_atom_Å": -1.3, "bader_charge_of_the_bound_molecule_e": -0.14, "binding_energy_eV": {"r²SCAN+rVV10": -1.46, "rev-vdW-DF2": -1.0, "optB88-vdW": -1.27, "HSE06-D3(BJ)": -1.61, "ωB97M-V": -1.76, "spread": "0.76 eV (52%)"}, "vibrations": "estimated", "desorption": {"log10_prefactor_per_second_at_250_C": 17.0, "log10_rate_constant_per_second": {"r²SCAN+rVV10": [0.6, 3.8, 5.9], "rev-vdW-DF2": [6.0, 8.2, 9.6], "optB88-vdW": [2.9, 5.6, 7.4], "HSE06-D3(BJ)": [-1.2, 2.3, 4.7], "ωB97M-V": [-2.9, 0.9, 3.5], "spread": [8.9, 7.3, 6.1]}}}, "other_reactions": [{"equation": "O–[C₄H₁₂NSi]* + HfCl₄ → O–HfCl₃* + [C₄H₁₂NSi]Cl, where the inhibitor's group is in square brackets", "doubts": ["Some of these results are doubtful; see the notes after them."], "r²SCAN+rVV10": {"reaction_energy_with_the_by_product_in_the_gas_eV": -0.65}, "notes_on_the_results": {"doubts": ["Its saddle wasn't followed down to the reactants and the products.", "Other bonds changed too, or an inhibitor was pushed up, and the energies include that."]}}], "notes_on_the_results": {"doubts": ["A proton of the surface has already moved in the bound state, from which no path was searched, so a barrier from it is an upper limit, and a rate that waits on it a lower one.", "Other bonds changed too, or an inhibitor was pushed up, and the energies include that."]}}}, "precursor_on_a_layer_with_one_molecule_missing": {"Cu(111)": "It wasn't calculated, since this layer isn't shown to stay at any of these temperatures, by any of the methods.", "Al₂O₃": {"note": "These take the layer as given, though r²SCAN+rVV10 doesn't show it to stay at 250 or 350 °C.", "doubts": ["Some of these results are doubtful; see the notes after them."], "not_searched": ["The clean face's reaction HfCl₄ → HfCl₃* + Cl* wasn't searched here."], "whole_molecule": {"held_by": "bonding of its Hf to the face's O, bonding of its Cl to the face's Al and hydrogen bonding of its Cl to the face's H", "shortest_distances_Å": {"its Hf to the face's O": 2.21, "its Cl to the face's Al": 2.38}, "height_of_its_Hf_above_the_undisturbed_layer's_highest_heavy_atom_Å": -1.9, "bader_charge_of_the_bound_molecule_e": -0.19, "binding_energy_eV": {"r²SCAN+rVV10": -2.67, "rev-vdW-DF2": -2.25, "optB88-vdW": -2.5, "HSE06-D3(BJ)": -2.85, "ωB97M-V": -2.9, "spread": "0.65 eV (24%)"}, "vibrations": "estimated", "desorption": {"log10_prefactor_per_second_at_250_C": 17.0, "log10_rate_constant_per_second": {"r²SCAN+rVV10": [-13.8, -7.9, -3.9], "rev-vdW-DF2": [-8.9, -3.9, -0.5], "optB88-vdW": [-11.8, -6.3, -2.6], "HSE06-D3(BJ)": [-16.0, -9.6, -5.4], "ωB97M-V": [-16.6, -10.1, -5.8], "spread": [7.7, 6.2, 5.3]}}}, "fastest_reaction_by_r²SCAN+rVV10_at_250_C": {"equation": "O–H* + HfCl₄ → O–HfCl₃* + HCl", "doubts": ["Some of these results are doubtful; see the notes after them."], "sort": "exchange of its Cl with the face's O–H", "lengths_at_its_top_Å": {"O–H, parting": 3.75, "H–Cl, forming": 1.29, "Hf–O, forming": 2.1}, "reaction_energy_with_the_by_product_in_the_gas_eV": {"r²SCAN+rVV10": -1.48, "rev-vdW-DF2": -1.21, "optB88-vdW": -1.38, "HSE06-D3(BJ)": -1.73, "ωB97M-V": -1.74, "spread": "0.53 eV (36%)"}, "desorption_barrier_of_the_by_product_eV": {"r²SCAN+rVV10": 0.29, "rev-vdW-DF2": 0.21, "optB88-vdW": 0.27, "HSE06-D3(BJ)": 0.23, "ωB97M-V": 0.25, "spread": "0.08 eV (28%)"}, "vibrations": "from the clean face and estimated", "log10_prefactor_per_second_at_250_C": 13.1, "notes_on_the_results": {"doubts": ["Other bonds changed too, or an inhibitor was pushed up, and the energies include that."]}}, "other_reactions": [{"equation": "O–[C₄H₁₂NSi]* + HfCl₄ → O–HfCl₃* + [C₄H₁₂NSi]Cl, where the inhibitor's group is in square brackets", "doubts": ["Some of these results are doubtful; see the notes after them."], "r²SCAN+rVV10": {"reaction_energy_with_the_by_product_in_the_gas_eV": 0.16}, "notes_on_the_results": {"doubts": ["Its saddle wasn't followed down to the reactants and the products."]}}], "notes_on_the_results": {"doubts": ["A proton of the surface has already moved in the bound state, from which no path was searched, so a barrier from it is an upper limit, and a rate that waits on it a lower one.", "Other bonds changed too, or an inhibitor was pushed up, and the energies include that."]}}}, "comparison": {"about": "These are calculated steps on ideal slabs, and no forecast of whether or where a film grows, even where the methods agree. A rule that we built on such steps called 22 of 50 published cases of selective deposition rightly (44%), where always saying “no selectivity” gets 25. What follows comes from the same states as the rates above. The precursor's uptake is how often an empty site gains it for at least a second. Where the bound molecule stays that long, every collision is assumed to count, less any that a calculated saddle before that state turns back. Otherwise it's the collisions times the chance of its likeliest reaction that leaves its central atom there. It has a range where a product can fall back or carry that atom off, or where the whole molecule, if it ignored its neighbours, would fill most sites but leaves within a second, as the further step that uses that state up takes a second or no time. Where r²SCAN+rVV10 has a by-product leave within that second, its calculated exit is the further step, and gives no range. By our own criterion the inhibitor stays where a lone molecule takes the layer's form within 100 s at 100 Pa, and then can't return to the gas within a second. A form that loses an H to a metal, or an acidic one to a bare metallic nitride's N or a metal's adsorbed O (whose hop to the metal is assumed), stays instead unless it's over 0.2 eV uphill in free energy, with that H adsorbed or gone as H₂ at 0.1 Pa, and always where we lack the H's energy. The layer is then taken to be complete, unless heat removes one of its molecules, or takes one over the top of a scission on a metal (other than a β hydrogen's), within a second, which may only thin it, and the precursor then has no rate. Nor has it where a form that wouldn't last crosses such a top, or loses one of two fragments other than H, sooner than it returns to the gas. Otherwise, where no form stays the surface is taken to be clean, though a few molecules may still break there, and where only another form does, whose layer wasn't calculated, the precursor has no rate. A layer is full by our own cut-off on what a further molecule gains, and a missing molecule's site is as it was before the inhibitor came. Further bonds, cross-links and reactions of a molecule's leftover ligands are left out, and only a few sorts of loss were searched. A form that has given off a by-product is assumed not to return, though on a hydroxylated oxide it might, by taking a neighbouring OH's proton.", "the_inhibitor's_fate": {"Cu(111)": {"r²SCAN+rVV10": ["has no known fate (its layer's energies and a lone molecule's disagree)", "doesn't stay", "doesn't stay"], "rev-vdW-DF2": ["doesn't stay", "doesn't stay", "doesn't stay"], "optB88-vdW": ["doesn't stay", "doesn't stay", "doesn't stay"]}, "Al₂O₃": {"r²SCAN+rVV10": ["stays", "thins or decomposes", "thins or decomposes"], "rev-vdW-DF2": ["thins or decomposes", "thins or decomposes", "thins or decomposes"], "optB88-vdW": ["stays", "thins or decomposes", "thins or decomposes"], "HSE06-D3(BJ)": ["stays", "thins or decomposes", "thins or decomposes"], "ωB97M-V": ["stays", "thins or decomposes", "thins or decomposes"]}}, "log10_of_the_precursor's_uptake_on_Cu(111)_over_that_on_Al₂O₃": {"without the inhibitor": {"r²SCAN+rVV10": ["-3.0 to 0.0", "-5.5 to 0.0", "-7.2 to 0.0"], "rev-vdW-DF2": ["-8.8 to 0.0", "-10.2 to 0.0", "-11.1 to -0.1"], "optB88-vdW": ["-8.1 to 0.0", "-9.6 to 0.0", "-10.6 to 0.0"], "spread": [5.8, 4.7, 3.9]}}, "at_250_C": {"the inhibitor": "By r²SCAN+rVV10, on Cu(111) the inhibitor doesn't stay, and on Al₂O₃ it thins or decomposes. On Al₂O₃ heat removes a better-held molecule of the layer in about 10^-3 s (C₄H₁₂NOSi* + H* → C₄H₁₃NOSi, +1.8 eV). What that leaves can differ from the calculated gap. On Al₂O₃ H₂O removes a better-held molecule of the layer in about 10^2 s (C₄H₁₂NOSi* + H₂O → C₄H₁₃NOSi + OH*, +1.0 eV), which may only thin it, as it's crowded. What that leaves can differ from the calculated gap.", "without the inhibitor": "By r²SCAN+rVV10, on Cu(111) the precursor is taken up by reacting (HfCl₄ → HfCl₃* + Cl*), at about 10^-1 s⁻¹, or at about 10^4 s⁻¹ if that product, which can fall back, is used up at once. On Al₂O₃ the precursor binds by 2.6 eV and stays, and is assumed to be taken up at every collision, which is an upper limit, as any barrier on its way in is left out. Its calculated uptake is left undecided between the two by all 3 methods."}}, "run_times": {"about": "Measured hours of all the calculations that this pair draws on, most of which other records share. A card is a GPU.", "programs": ["dft", "dft", "PET-MAD-S 1.6.0", "simple-dftd3 1.7"], "r²SCAN+rVV10": {"core_hours": 698.97}, "rev-vdW-DF2": {"core_hours": 57.12}, "optB88-vdW": {"core_hours": 64.46}, "HSE06-D3(BJ)": {"core_hours": 12.65, "card_hours": 0.23}, "ωB97M-V": {"core_hours": 21.78, "card_hours": 0.39}, "searches, and other runs": {"core_hours": 544.54, "card_hours": 0.22}}}